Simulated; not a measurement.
{"formula": "SrMg2Bi2", "space_group": "C2/m", "property": "Bader charges", "method": {"name": "r²SCAN+rVV10, with Bader's analysis of the density", "program": "our DFT code", "known_error": "In our tests on over 100 crystals, our DFT code's and VASP's mean charges of an element differed by 0.01 e in the median, and by about 0.3 e at most, in perchlorates, where our DFT code's match a calculation with all the electrons."}, "notes": ["A Bader charge is not an oxidation state: in a salt it's usually smaller, and in an alloy it also counts how the atoms share the space.", "Our own script averages the atoms' charges, and gives any maximum of the density on a bond between two like atoms of a non-metal or metalloid to those atoms.", "The values leave out spin–orbit coupling.", "The remaining notes are on the crystal's structure and ground state.", "Without spin–orbit coupling, the gap in r²SCAN+rVV10 of a compound of Pb, Bi or Po can be far wider than the real one, as it is in PbTe and Bi₂Te₃.", "With spin–orbit coupling a gap in r²SCAN+rVV10 is usually too narrow, so it needn't be nearer the real one than the gap without."], "structure": {"cell": {"a": 6.994, "b": 6.152, "c": 7.582, "beta": 105.36}, "sites": [["Sr", "2a", 0, 0, 0], ["Mg", "4h", 0, 0.246, 0.5], ["Bi", "4i", 0.3297, 0, 0.7481]], "relaxed_in": "r²SCAN+rVV10", "starting_structure": "a calculated one from the Alexandria database"}, "values": {"mean_charges_e": {"Sr": 1.45, "Mg": 1.5, "Bi": -2.23}, "mean_basin_volumes_Å3": {"Sr": 23.2, "Mg": 8.0, "Bi": 59.0}}, "ground_state": {"method": "r²SCAN+rVV10", "program": "our DFT code", "energy_above_hull_meV_per_atom": 89, "magnetic_order": "none"}, "notes_on_the_results": {"notes": ["The remaining notes are on the crystal's structure and ground state.", "The crystal lies 89 meV per atom above another structure of this formula, one from the Materials Project in space group P-3m1."]}, "run_times": {"this_property": ["Our DFT code, r²SCAN+rVV10 single point with Bader charges (5 atoms, 252 k-points): 13 s on 4 vCPUs (Intel Xeon)."]}}